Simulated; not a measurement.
{"formula": "CsOH·3H2O", "space_group": "P2_1/c", "property": "point defect", "of": {"defect": "Ca on Cs's site"}, "method": {"name": "HSE06 supercell at one k-point, with the atoms held where r²SCAN+rVV10 left them after a search in PBEsol, and corrected for its size", "program": "VASP 6.6.1, with our DFT code for the band gap and the permittivities, and pydefect 0.10.1 for the correction"}, "notes": ["Charges from +1 to −1 were calculated, in a supercell of 96 atoms whose images lie 10.4 Å apart. There, at one mean-value k-point, away from Γ, VASP relaxed eleven defect structures with PBEsol, and then, with r²SCAN+rVV10, the best at each charge that the defect held. A relaxation stops, often at its first step in the second functional, once it is predicted to gain under 4 meV more in the first or 8 meV in the second, and that gain is counted. One that runs out of steps may have up to 50 meV left. The size correction (after Kumagai and Oba) uses a static permittivity of 6.7 to 7.7 by axis.", "Only the nearest neighbours are listed, so longer bonds may be left out.", "The remaining notes are on the crystal's structure and ground state.", "The gap in r²SCAN+rVV10 is typically 20 to 30% too narrow, by our tests."], "caution": "Some of these results are doubtful; see the notes after them.", "values": {"host_band_gap_eV": 6.51, "stable_charges": [1, 0], "transition_levels": [{"charges": "+1/0", "above_valence_band_eV": 6.01, "below_conduction_band_eV": 0.5}]}, "structure": {"cell": {"a": 8.597, "b": 5.923, "c": 12.125, "beta": 127.78}, "sites": [["Cs", "4e", 0.1822, 0.1578, 0.2428], ["O", "4e", 0.002, 0.7067, 0.0973], ["O", "4e", 0.2696, 0.6281, 0.4361], ["O", "4e", 0.3042, 0.5345, 0.111], ["O", "4e", 0.4957, 0.1831, 0.1369], ["H", "4e", 0.1129, 0.1207, 0.4807], ["H", "4e", 0.1152, 0.6448, 0.1048], ["H", "4e", 0.3013, 0.6491, 0.0518], ["H", "4e", 0.3419, 0.5129, 0.5102], ["H", "4e", 0.3532, 0.6577, 0.4073], ["H", "4e", 0.4294, 0.6295, 0.263], ["H", "4e", 0.4235, 0.1724, 0.6268]], "relaxed_in": "r²SCAN+rVV10", "starting_structure": "a measured one from the Crystallography Open Database"}, "ground_state": {"method": "r²SCAN+rVV10", "program": "our DFT code", "energy_above_hull_meV_per_atom": 0, "magnetic_order": "none"}, "notes_on_the_results": {"notes": ["VASP then ran HSE06 on three of the defect's structures and on the perfect cell, with the atoms held. Those are the states that were stable in r²SCAN or might become so, and the hybrid hasn't tested any other charge. The valence-band top is the perfect cell's highest level, moved by r²SCAN's step from its k-point to the true top, and the gap of 6.5 eV is HSE06's by our DFT code.", "As the Fermi level rises through the gap, the defect's charge goes from +1 to 0. (+1/0) lies 6.01 eV above the valence-band top and 0.50 eV below the conduction-band bottom. No negative state was found to be stable in the gap (though the crossing (0/−1) lies only 0.39 eV inside the conduction band).", "Counting from the valence-band top, the study from r²SCAN+rVV10's energies, in the same gap, has (+1/0) at 5.71 eV.", "At a charge of +1, it has 5 O at 2.30 to 2.47 Å and 8 H at 2.74 to 3.01 Å, where Cs had 11 O at 3.05 to 3.71 Å and 18 H at 3.14 to 3.71 Å (of which 6 O are now 3.60 to 4.76 Å away and 10 H are now 3.84 to 4.65 Å away), and lies 1.2 Å off the site, and one O atom has moved 1.1 Å towards the defect's site. At a charge of 0, with one unpaired electron and 35% of the atoms' spin on one Ca, it has 5 O at 2.38 to 2.53 Å and 8 H at 2.76 to 3.10 Å, where Cs had 11 O at 3.05 to 3.71 Å and 18 H at 3.14 to 3.71 Å (of which 6 O are now 3.57 to 4.69 Å away and 10 H are now 3.75 to 4.44 Å away), and lies 1.0 Å off the site, and one O atom has moved 1.0 Å towards the defect's site.", "HSE06 often makes so wide a gap too narrow, by a few tenths of an eV or, in the widest, by over 2 eV, so levels may lie further from one edge or both than is given, and one just inside the true gap may be missed.", "The remaining notes are on the crystal's structure and ground state.", "Its volume ends 6% smaller than in the measured structure from which it began. The calculation leaves out thermal and zero-point expansion."], "on_the_method": {"known_error": "Twenty donors' levels were 0.13 eV from measured ones on average, but the eight deeper than 0.1 eV were 0.3 off and the worst 1.2."}}, "run_times": {"this_property": ["Our DFT code, r²SCAN single point, 2 runs (48 atoms): 7 s (24 k-points) and 13 s (80 k-points) on 16 vCPUs (AMD EPYC).", "Our DFT code, r²SCAN single point with band energies, 2 runs (48 atoms, 24 k-points): 8 s (bands at 21 k-points) and 16 s (bands at 72 k-points) on 16 vCPUs (AMD EPYC).", "Our DFT code, HSE06 single point with band energies (48 atoms, 12 k-points, bands at 2 k-points): 1.9 min on 16 vCPUs (AMD EPYC).", "Our DFT code, r²SCAN single point with band energies (48 atoms, 48 k-points, bands at 4 k-points): 9 s on 16 vCPUs (AMD EPYC).", "Our DFT code, r²SCAN DFPT Γ-point phonons, permittivity and Born charges with their ground state (48 atoms, 24 k-points, further k-points of its own for the field's response): 74 s on 16 vCPUs (AMD EPYC).", "pydefect, finite-size charge corrections, 13 runs: 2 to 3 s each on 4 vCPUs, summing to 34 s.", "Its runs, timed or not, include those on the perfect crystal, and the semilocal search for the defect's structures."]}}